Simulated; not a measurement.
{"formula": "C14H10FNO2", "space_group": "P-1", "property": "spin–orbit splittings at the band edges", "method": {"name": "r²SCAN with spin–orbit coupling", "program": "dft", "known_error": "In our tests on 11 semiconductors with no atom heavier than tellurium, r²SCAN's split-off energies were typically 5% under the measured ones (in Carrier and Wei, arXiv:cond-mat/0403409), while its gaps are usually too narrow, and its spin splittings have had only one test against measurement (Sakano et al., arXiv:1205.3005)."}, "notes": ["The bands, and so the gap, were made self-consistent with spin–orbit coupling, with no atom moved.", "The crystal has an inversion, which with time reversal keeps every level twofold, so no band's spins are split.", "Coordinates of k are in the reciprocal axes of the conventional cell.", "The remaining notes are on the crystal's structure and ground state.", "In a crystal of molecules, the gap in r²SCAN+rVV10 was typically 35 to 45% narrower than by G₀W₀ in our tests."], "values": {"r²SCAN_gap_without_the_coupling_eV": 2.45, "r²SCAN_gap_with_the_coupling_eV": 2.45, "valence_top_at": "zone-boundary point k = (0.5, 0, 0.5)", "conduction_bottom_at": "zone-boundary point k = (0.5, 0.5, 0)", "valence_spin_splitting_meV": 0, "valence_spin_splitting_coefficient_α_eV_Å": 0, "conduction_spin_splitting_meV": 0, "conduction_spin_splitting_coefficient_α_eV_Å": 0}, "structure": {"cell": {"a": 6.868, "b": 7.901, "c": 9.856, "alpha": 90.2, "beta": 83.18, "gamma": 74.99}, "sites": [["C", "2i", 0.0514, 0.2145, 0.4885], ["C", "2i", 0.0844, 0.3311, 0.3883], ["C", "2i", 0.1801, 0.5762, 0.1847], ["C", "2i", 0.1964, 0.1462, 0.5746], ["C", "2i", 0.2135, 0.8977, 0.1779], ["C", "2i", 0.2183, 0.737, 0.1192], ["C", "2i", 0.239, 0.0305, 0.0907], ["C", "2i", 0.2507, 0.5285, 0.9466], ["C", "2i", 0.2524, 0.7094, 0.9785], ["C", "2i", 0.2666, 0.3814, 0.3719], ["C", "2i", 0.2702, 1.0036, 0.9487], ["C", "2i", 0.2793, 0.841, 0.8906], ["C", "2i", 0.3799, 0.1923, 0.5584], ["C", "2i", 0.4119, 0.3043, 0.4568], ["H", "2i", 0.034, 0.6152, 0.6751], ["H", "2i", 0.0206, 0.5965, 0.2258], ["H", "2i", 0.0918, 0.8206, 0.5007], ["H", "2i", 0.1684, 0.0569, 0.6532], ["H", "2i", 0.1875, 0.9219, 0.2877], ["H", "2i", 0.2343, 0.1582, 0.1331], ["H", "2i", 0.2885, 0.1117, 0.8851], ["H", "2i", 0.3043, 0.816, 0.7808], ["H", "2i", 0.4539, 0.5146, 0.2652], ["H", "2i", 0.4979, 0.1415, 0.6225], ["O", "2i", 0.208, 0.451, 0.0638], ["O", "2i", 0.2834, 0.4504, 0.8361], ["N", "2i", 0.3081, 0.5054, 0.2819], ["F", "2i", 0.4067, 0.655, 0.5638]], "relaxed_in": "r²SCAN+rVV10", "starting_structure": "a measured one from the Crystallography Open Database"}, "ground_state": {"method": "r²SCAN+rVV10", "program": "dft", "energy_above_hull_meV_per_atom": 246, "magnetic_order": "none"}, "notes_on_the_results": {"notes": ["Without the coupling, neither edge is a threefold level that lies clear of the other bands, so no split-off energy is given.", "The remaining notes are on the crystal's structure and ground state.", "Its volume ends 7% smaller than in the measured structure from which it began. The calculation leaves out thermal and zero-point expansion."]}, "run_times": {"this_property": ["r²SCAN single point, 2 runs (56 atoms): 4 s (24 k-points) and 34 s (80 k-points) on 16 vCPUs.", "r²SCAN single point with band energies, 3 runs (56 atoms, 24 k-points): from 9 s (bands at 45 k-points) to 30 s (bands at 66 k-points) on 16 vCPUs, summing to 60 s.", "r²SCAN+SOC single point with band energies (56 atoms, 24 k-points, with a search for the band edges over many further k-points): 45 s on 16 vCPUs (Intel Xeon).", "Together these used 38 vCPU-minutes."]}}